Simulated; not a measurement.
{"formula": "Na2MnTe2", "space_group": "Ibam", "property": "magnetocrystalline anisotropy and orbital moments", "method": {"name": "r²SCAN with spin–orbit coupling, in the projected form, by second variation", "program": "dft", "known_error": "On insulators with first-row d³ or high-spin d⁵ ions in our tests, it missed the measured anisotropy by up to 0.35 meV per magnetic atom. On eight of those in the DFT code, second variation missed by up to 0.13 meV, which was half of that crystal's measured value, and gave the wrong sign for one with a tiny anisotropy. r²SCAN has no unique form for spins that can tilt. On 60 random magnets with small cells, in the DFT code but with older PAW data and coarser k-meshes, the spin–orbit part in its multicollinear form, which we trust less, differed from the projected form's by a median of 21%, and had the other sign for 6. In the projected form, second variation came within 10% of self-consistent runs for 56 of the 58 of those that had both."}, "notes": ["The anisotropy is for 0 K, and includes the dipolar energy. We haven't tested the orbital moments against measurements.", "The remaining notes are on the crystal's structure and ground state.", "Without a U, the gap in r²SCAN+rVV10 of a compound with moments on an open d shell can be several times too narrow.", "r²SCAN+rVV10 can choose the wrong magnetic order, or give one to a crystal that really has none."], "caution": "Some of these results are doubtful; see the notes after them.", "values": {"anisotropy_constant_MJ_per_m3": 0.16, "anisotropy_energy_meV_per_magnetic_atom": 0.15, "easy_axis": "[−0.12 1 0]", "hard_axis": "c", "direction_is_clear_of_the_known_error": false, "orbital_moments_μB": {"spins along [−0.12 1 0]": {"Mn": 0.039}, "spins along [1 0.04 0]": {"Mn": 0.036}}}, "structure": {"cell": {"a": 7.104, "b": 12.727, "c": 6.343}, "sites": [["Na", "8j", 0.1639, 0.3643, 0], ["Mn", "4a", 0, 0, 0.25], ["Te", "8j", 0.2217, 0.1197, 0]], "relaxed_in": "r²SCAN+rVV10", "starting_structure": "a calculated one from the Alexandria database"}, "ground_state": {"method": "r²SCAN+rVV10", "program": "dft", "energy_above_hull_meV_per_atom": 0, "magnetic_order": "antiferromagnetic"}, "notes_on_the_results": {"notes": ["In the calculated order, spins are opposed in all of the Mn–Mn pairs at 3.17 Å. The real crystal's pattern can be another.", "Spin–orbit coupling is added to the collinear state by second variation. In r²SCAN the spin moments within atomic spheres are Mn ±4.20 μB. Without spin–orbit coupling, and on a rough k-mesh, the gap is about 2.3 eV.", "The easiest direction comes out as [−0.12 1 0]. Spins along [1 0.04 0] cost 0.146 meV per magnetic atom more, and along c, the hardest, 0.197. The barrier between the first two is K = 0.163 MJ/m³. In our tests on insulators semilocal functionals have missed by as much as this K, so which direction is easiest is in some doubt. The order has less symmetry than the crystal, and this is for the domain whose spins are reversed by the shortest step along [1 −1 1] and kept by that along [111].", "In meV per magnetic atom, the energy along [1 0.04 0] less that along [−0.12 1 0] is made of +0.145 from spin–orbit coupling in second variation and +0.001 from the dipolar fields between the atoms (without a sample's shape). Half the change in each element's spin–orbit energy is Na +0.000, Mn +0.048, Te +0.093. That splits what two elements cause together equally between them, and would add up to the first part if second order were exact.", "Orbital moments are means over a site's atoms, projected on orthogonalised (Löwdin) atomic orbitals, in second variation, and positive where parallel to the atom's spin.", "The dipolar part is summed over the spin density of the run without spin–orbit coupling. It leaves out each atom's field on itself, taking an atom to be all the points that lie nearest to it. With touching spheres as the atoms, it would be +0.002 meV per magnetic atom, in place of +0.001.", "In its projected form, r²SCAN sees the spin density only along the direction that is being tested, so a tilt of the spins away from that direction has no exchange field.", "The finest k-mesh has 200 points, with a smearing of 0.05 eV. The directions are compared by their free energies at that smearing. The PAW data and the cutoff, of 528 eV, are the defaults of the DFT code."]}, "run_times": {"this_property": ["r²SCAN single point (20 atoms, 25 k-points, spin-polarised): 22 s on 8 vCPUs (Intel Xeon).", "NumPy and SciPy, dipolar sum over the spin density: 12 s on 8 vCPUs (Intel Xeon).", "r²SCAN single point with force-theorem magnetic anisotropy, continued from the converged state, 2 runs (20 atoms, 25 k-points, spin-polarised): 49 s and 3.6 min (200-point k-mesh for the non-self-consistent bands) on 8 vCPUs (Intel Xeon).", "Together these used 40 vCPU-minutes."]}}